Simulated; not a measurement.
{"title": "GeCl₄(g) + H* → GeCl₃* + HCl(g), at a surface Ge atom on H-covered Ge(111)", "sort": "exchange with a surface group", "process": "epitaxy on Ge from the vapour, or its doping, pretreatment or contamination", "equation": "GeCl₄(g) + H* → GeCl₃* + HCl(g)", "surface": "H-covered Ge(111): unreconstructed. Each dangling bond bears H. The site is a surface Ge atom. In the equation, * marks a group on the surface.", "molecules": ["germanium tetrachloride"], "series": [{"series": "exchange with a surface group, as the reaction changes (crystal: Ge; face: (111); cover of the other sites: H; at a surface Ge atom)", "what_changes": "the reaction", "here": "GeCl₄(g) + H* → GeCl₃* + HCl(g)"}, {"series": "exchange with a surface group, as the crystal changes (reaction: GeCl₄(g) + H* → GeCl₃* + HCl(g); face: (111); cover of the other sites: H)", "what_changes": "the crystal", "here": "Ge, at a surface Ge atom"}, {"series": "exchange with a surface group, as the face changes (reaction: GeCl₄(g) + H* → GeCl₃* + HCl(g); crystal: Ge; cover of the other sites: H; at a surface Ge atom)", "what_changes": "the face", "here": "(111)"}], "method": {"slab": "The slab has 8 atomic layers, and was built at the bulk's r²SCAN+rVV10 lattice constants. Its lowest two layers are held, as is the underside's ending of H. The top's reconstruction and cover were chosen, and weren't tested against others. For this record DFT relaxed all but the 27 held atoms of the slab's 90 (Ge₇₂H₁₈), in a periodic cell of 12.00 by 12.00 Å at 120° (1.25 nm²) that is 27.5 Å high.", "dft": "Plane-wave PAW DFT in our DFT code, with a cutoff of 510 eV (around which the plane waves fade out), a 2×2 mesh of k-points shifted from Γ by 0.5 and 0.5 of a step, Gaussian smearing of 0.02 eV and a dipole correction. Each gas is one molecule in a box, at the same cutoff. Structures were converged on r²SCAN+rVV10's own forces, to 0.03 eV/Å unless a doubt says otherwise, by our optimiser, in which a learned potential only chooses the next point. Each energy is then a single point with a search for lower electronic states, magnetic ones included. The values in HSE06-D3(BJ), rev-vdW-DF2, RPBE and ωB97M-V are such single points on r²SCAN+rVV10's structures, and not those methods' own minima or saddles. RPBE has no dispersion term, so can put a state that dispersion binds, as it does a large adsorbed molecule, far too high.", "search": "Paths were searched with the potential PET-MAD (PET-MAD-S 1.6, learned from r²SCAN without spin), with D3(BJ) added. From 1 choice of reacting atoms it relaxed 240 poses with the bonds half made, tried to climb from 48 of them to saddles, and drove the bonds from 78 other starts, and found 0 paths. A path, or another reaction altogether, may exist.", "zero_point_terms": "They are harmonic, from the vibrations of 10 atoms at and around the reacting bonds, with all the others held. Each is for r²SCAN+rVV10's own states, and needn't suit a method whose value is between others."}, "known_errors": ["This sort of step hasn't been checked against measurements. Where 17 of our saddles' energies from the gas were set against experiments, mostly for small molecules on silicon and metals, r²SCAN+rVV10 was off by 0.38 eV on average (70% of their mean size), and too low in 16. On the same structures the error was 0.30 eV (55%) in rev-vdW-DF2, 0.28 eV (51%) in RPBE.", "In 94 random steps of this kind, a second search with two to four times the tries found a path more than 0.1 eV lower, or one with no barrier, in 6, where barriers averaged 1.0 eV. Six slower ones hadn't ended, and neither search can find a mechanism that wasn't among its routes.", "On our structures, mostly of non-metals, VASP's single points repeated 133 of r²SCAN+rVV10's barriers to 0.008 eV on average (1% of their mean size), and 159 reaction energies to 0.012 eV (1%). A finer k-mesh moved such values by under 0.01 eV on average (under 1%), and by 0.17 eV at most.", "Energies are electronic ones, extrapolated to no smearing, with no zero-point, thermal or entropy terms and no spin–orbit coupling. They hold for this slab and coverage, and the slab's size wasn't varied for this case."], "reacting_bonds": {"where_the_product's_search_began": "the two bonds swap partners", "bonds_to_form": ["Ge91–Ge5", "Cl92–H89"], "bonds_to_break": ["Ge91–Cl92", "Ge5–H89"]}, "outcome": "No path for this step was found, so the barrier is unknown. One search ended thus: “The search with the potential found no path.” The product is the lowest that a separate search with the potential found, relaxed by DFT.", "values": [{"quantity": "barrier", "definition": "No path was found.", "eV": null}, {"quantity": "reaction energy", "definition": "The energy of the products apart less that of the reactants apart. It's negative where the step releases energy.", "eV": {"r²SCAN+rVV10": -0.39, "HSE06-D3(BJ)": -0.67, "rev-vdW-DF2": -0.49, "RPBE": 0.07, "ωB97M-V": -0.45}, "agreement": "The slab's 4 methods with dispersion agree on the sign, and span 0.28 eV, or 72% of r²SCAN+rVV10's value. RPBE, without dispersion, has the opposite sign to r²SCAN+rVV10.", "zero_point_term_to_add_eV": {"r²SCAN+rVV10": -0.04}}], "states": {"about": "All of these are r²SCAN+rVV10's, unless a key names another method. An atom's number is its place in the cell, and a bonded neighbour is any atom within about 1.3 times the sum of the covalent radii, which at a saddle can be a mere contact. Stiff vibrations are the harmonic ones above 1300 cm⁻¹, of the atoms around the reacting bonds alone. Bader's charges are left out where their basins were doubtful, and on a slab with covalent bonds between like atoms, where their signs can mislead. Löwdin's are on another scale, and are too positive by the electrons that their orbitals miss, as their mean shows. A slab's gap and edges are those of the whole thin slab at its k-points, surface states and underside included, so they aren't the material's own. Those points omit Γ, so they can overstate even the slab's gap, and serve only to compare states. Where a molecule has no bound empty level, its LUMO is a state of its box. The dipole is the whole cell's, and is positive where its positive end is on top.", "in_order": [{"state": "the surface before the step", "is": "a minimum", "lengths_Å": {"Ge5–H89": 1.54}, "stiff_vibrations_per_cm": [2036], "bonded_neighbours_Å": {"Ge5": "H89 1.54, Ge18 2.44, Ge14 2.44, Ge17 2.44", "H89": "Ge5 1.54"}, "loewdin_charges_e": {"Ge5": 0.1, "H89": -0.02, "mean of all atoms": 0.03}, "gap_eV": {"r²SCAN+rVV10": 1.32, "HSE06-D3(BJ)": 1.65}, "band_edges_from_the_vacuum_eV": {"r²SCAN+rVV10": {"highest_filled": -4.62, "lowest_empty": -3.3}, "HSE06-D3(BJ)": {"highest_filled": -4.78, "lowest_empty": -3.13}}, "dipole_e_Å": 0.01}, {"state": "the arriving gas", "is": "a molecule of GeCl₄", "lengths_Å": {"Ge91–Cl92": 2.11}, "bonded_neighbours_Å": {"Ge91": "Cl92 2.11, Cl93 2.11, Cl94 2.11, Cl95 2.11", "Cl92": "Ge91 2.11"}, "loewdin_charges_e": {"Ge91": 1.06, "Cl92": -0.19, "mean of all atoms": 0.06}, "homo_lumo_gap_eV": {"r²SCAN+rVV10": 5.29, "HSE06-D3(BJ)": 6.33}}, {"state": "the surface after the step", "is": "a minimum", "lengths_Å": {"Ge91–Ge5": 2.44}, "bonded_neighbours_Å": {"Ge5": "Ge91 2.44, Ge18 2.45, Ge14 2.45, Ge17 2.45", "Ge91": "Cl95 2.16, Cl94 2.16, Cl93 2.16, Ge5 2.44"}, "loewdin_charges_e": {"Ge5": 0.0, "Ge91": 0.78, "mean of all atoms": 0.03}, "gap_eV": {"r²SCAN+rVV10": 1.32, "HSE06-D3(BJ)": 1.65}, "band_edges_from_the_vacuum_eV": {"r²SCAN+rVV10": {"highest_filled": -5.27, "lowest_empty": -3.96}, "HSE06-D3(BJ)": {"highest_filled": -5.45, "lowest_empty": -3.8}}, "dipole_e_Å": -0.44}, {"state": "the leaving gas", "is": "a molecule of HCl", "lengths_Å": {"Cl92–H89": 1.28}, "stiff_vibrations_per_cm": [2972], "bonded_neighbours_Å": {"H89": "Cl92 1.28", "Cl92": "H89 1.28"}, "loewdin_charges_e": {"H89": 0.28, "Cl92": -0.19, "mean of all atoms": 0.05}, "homo_lumo_gap_eV": {"r²SCAN+rVV10": 7.77, "HSE06-D3(BJ)": 8.29}}]}, "structures": {"about": "Positions in Å of the reacting groups and the atoms that hold them, with the vacuum along +z. The slab is periodic in its plane, so two bonded atoms may be printed a cell apart. The minima and saddles are r²SCAN+rVV10's.", "the surface before the step": "Ge5 2.01 5.77 18.10; Ge14 2.01 3.46 17.32; Ge17 0.01 6.92 17.31; Ge18 4.01 6.92 17.31; H89 2.01 5.77 19.64", "the surface after the step": "Ge5 2.01 5.77 18.02; Ge14 2.01 3.42 17.33; Ge17 -0.02 6.94 17.33; Ge18 4.04 6.94 17.33; Ge91 2.01 5.77 20.46; Cl93 2.02 7.75 21.31; Cl94 0.29 4.78 21.31; Cl95 3.73 4.77 21.31"}, "run_times": ["relaxations with the learned potential PET-MAD and D3(BJ) (90 atoms): 14 s on 8 vCPUs (Intel Xeon).", "search for the step's paths with the learned potential PET-MAD and D3(BJ), 2 runs (95 atoms): 5,923 to 13,515 s each on 16 vCPUs (AMD EPYC).", "search for the lowest product with the learned potential PET-MAD and D3(BJ) (95 atoms): 92 s on 16 vCPUs (AMD EPYC).", "r²SCAN+rVV10 relaxation in our DFT code, with the learned potential PET-MAD choosing the steps, 2 runs (90 to 93 atoms): 81 to 143 s each on 16 vCPUs (Intel Xeon).", "r²SCAN+rVV10 single point in our DFT code, with a search for lower electronic states, 2 runs (90 to 93 atoms): 212 to 416 s each on 16 vCPUs (Intel Xeon).", "r²SCAN+rVV10 relaxation of a molecule in our DFT code, with the learned potential PET-MAD choosing the steps, 2 runs (2 to 5 atoms): 11 to 18 s each on 8 vCPUs (AMD EPYC).", "r²SCAN+rVV10 single point of a molecule in our DFT code, with a search for lower electronic states, 2 runs (2 to 5 atoms): 11 to 20 s each on 8 vCPUs (AMD EPYC).", "rev-vdW-DF2 single point of a molecule in our DFT code, with a search for lower electronic states, 2 runs (2 to 5 atoms): 9 to 14 s each on 8 vCPUs (AMD EPYC).", "RPBE single point of a molecule in our DFT code, with a search for lower electronic states, 2 runs (2 to 5 atoms): 5 to 8 s each on 8 vCPUs (AMD EPYC).", "HSE06-D3(BJ) single point of a molecule in our DFT code, with a search for lower electronic states, 2 runs (2 to 5 atoms): 10 to 18 s each on 8 vCPUs (AMD EPYC).", "ωB97M-V single point of a molecule in our DFT code, with a search for lower electronic states, 2 runs (2 to 5 atoms): 30 to 93 s each on 8 vCPUs (AMD EPYC, Intel Xeon).", "rev-vdW-DF2 single point in our DFT code, with a search for lower electronic states, 2 runs (90 to 93 atoms): 72 to 219 s each on 16 vCPUs (AMD EPYC, AMD EPYC 9755).", "RPBE single point in our DFT code, with a search for lower electronic states, 2 runs (90 to 93 atoms): 100 to 116 s each on 16 vCPUs (AMD EPYC, Intel Xeon).", "HSE06-D3(BJ) single point in our DFT code, with a search for lower electronic states (90 atoms): 2,383 s on 16 vCPUs (Intel Xeon).", "ωB97M-V single point in our DFT code, with a search for lower electronic states (90 atoms): 4,509 s on 16 vCPUs (Intel Xeon 6975P-C).", "HSE06-D3(BJ) single point in our DFT code, with a search for lower electronic states (93 atoms): 25 s on one H100.", "ωB97M-V single point in our DFT code, with a search for lower electronic states (93 atoms): 66 s on one H100.", "r²SCAN+rVV10 force constants by finite differences in our DFT code, 2 runs (90 to 93 atoms): 433 to 773 s each on 16 vCPUs (AMD EPYC).", "r²SCAN+rVV10 force constants by finite differences in our DFT code, 2 runs (2 to 5 atoms): 27 to 67 s each on 8 vCPUs (AMD EPYC)."]}